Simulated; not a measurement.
{"formula": "CaCoHf2N4", "space_group": "Cmcm", "property": "electric field gradients and quadrupole couplings", "method": {"name": "r²SCAN", "program": "dft", "known_error": "In our tests on 74 crystals, none a known magnet or with a U, 83 quadrupole couplings lay typically 10% from the measured ones, but small ones can be far off, and in four salts with nearly degenerate d orbitals Fe's Mössbauer splittings were mostly 1.6 to 3 times too large."}, "notes": ["The gradients are for atoms at rest. Vzz is the tensor's principal value of largest size. A coupling is the size of eQVzz/h, for the isotope's tabulated quadrupole moment Q (Stone, IAEA, INDC(NDS)-0833, 2021). A site's number counts its element's sites in the structure's order.", "Spin–orbit coupling is left out, which can move the gradients at and beside Hf. In our tests it moved some heavy elements' by next to nothing, and Bi's in Bi₂Se₃ by over half.", "The gradients are those of the magnetic state, whose order, uneven filling of the orbitals or slight distortion can give a site a gradient or an asymmetry that the structure's symmetry forbids. Where it makes a site's atoms differ, the largest is given. An NQR line leaves out the hyperfine field of that order, which would split it.", "The remaining notes are on the crystal's structure and ground state.", "r²SCAN can choose the wrong magnetic order, or give one to a crystal that really has none.", "r²SCAN puts the magnetic metals Cr, Fe and Co too low in energy beside many of their compounds, so this crystal's energy above the hull may be too high."], "caution": "Some of these results are doubtful; see the notes after them.", "structure": {"cell": {"a": 3.224, "b": 10.875, "c": 11.134}, "sites": [["Ca", "4c", 0, 0.1049, 0.25], ["Co", "4c", 0, 0.8409, 0.25], ["Hf", "8f", 0, 0.3666, 0.051], ["N", "4a", 0, 0, 0], ["N", "4c", 0, 0.4373, 0.25], ["N", "8f", 0, 0.2616, 0.6088]], "relaxed_in": "r²SCAN", "starting_structure": "a calculated one from the Alexandria database"}, "values": {"sites": {"Ca": {"Vzz_1e21_V_per_m2": 2.25, "asymmetry": 0.38, "isotope": "43Ca", "quadrupole_coupling_size_MHz": 2.22, "highest_NQR_line_MHz": 0.469}, "Co": {"Vzz_1e21_V_per_m2": 2.93, "asymmetry": 0.92, "Vzz_axis": "towards a neighbouring N", "isotope": "59Co", "quadrupole_coupling_size_MHz": 29.8, "highest_NQR_line_MHz": 5.8}, "Hf": {"Vzz_1e21_V_per_m2": 6.66, "asymmetry": 0.35, "isotope": "177Hf", "quadrupole_coupling_size_MHz": 542, "highest_NQR_line_MHz": 115}, "N1": {"Vzz_1e21_V_per_m2": -1.41, "asymmetry": 0.5, "isotope": "14N", "quadrupole_coupling_size_MHz": 0.696, "highest_NQR_line_MHz": 0.609}, "N2": {"Vzz_1e21_V_per_m2": 1.77, "asymmetry": 0.77, "isotope": "14N", "quadrupole_coupling_size_MHz": 0.875, "highest_NQR_line_MHz": 0.824}, "N3": {"Vzz_1e21_V_per_m2": -0.97, "asymmetry": 0.86, "isotope": "14N", "quadrupole_coupling_size_MHz": 0.479, "highest_NQR_line_MHz": 0.462}}}, "ground_state": {"method": "r²SCAN", "program": "dft", "energy_above_hull_meV_per_atom": 53, "magnetic_order": "antiferromagnetic"}, "notes_on_the_results": {"notes": ["By Löwdin's projections, Co's d orbitals hold 7.47 electrons, and dxy + dx²−y² − (dxz + dyz)/2 − dz² is +0.12, with z along the axis of Vzz. These counts move charge from anions to cations, so they compare only between sites with like neighbours, and to about 0.03 electron. A positive imbalance makes Vzz more positive, but uneven p orbitals, which aren't counted, often outweigh it.", "Where the asymmetry is near 1, Vzz's sign and axis say little.", "The remaining notes are on the crystal's structure and ground state.", "In its magnetic order, a distortion shifts atoms by up to 0.01 Å, which is averaged out in the structure that is given.", "Without a U, the gap in r²SCAN of a compound with moments on an open d shell can be several times too narrow."]}, "run_times": {"this_property": ["r²SCAN single point with electric field gradients (32 atoms, 96 k-points, spin-polarised): 84 s on 16 vCPUs (Intel Xeon).", "r²SCAN single point (32 atoms, 96 k-points, spin-polarised): 87 s on 16 vCPUs (Intel Xeon).", "Together these used 46 vCPU-minutes."]}}